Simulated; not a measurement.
{"formula": "Cu3AsSeS3", "space_group": "Cm", "property": "phonon spectrum", "method": {"name": "harmonic phonons by finite displacements in r²SCAN", "program": "The DFT code for the forces and phonopy 4.13 for the interpolation, with our own scripts for the force constants and sums", "known_error": "In our tests on crystals that r²SCAN makes metals without moments, the entropy at 298 K was typically 2% from the measured one and at worst 13% too low (13 crystals), the highest optical frequency at Γ, without any longitudinal shift, typically 4% and at worst 14% (14), and the zone's boundary wasn't tested."}, "notes": ["The force constants are from frozen waves at 6 distinct wavevectors, on a superlattice that is at least 10 Å across.", "The electrons are smeared by 0.15 eV, which weakens any anomaly that comes from the Fermi surface.", "The sums over the modes are given whether or not the crystal survives to each temperature, and leave out anharmonicity, thermal expansion and the electrons' part.", "The k-points can move a metal's low modes far: in our tests a denser mesh raised one by half in one metal, and made a large imaginary one real in another.", "An instability that the Fermi surface causes between the calculated wavevectors could be missed, as could a weak one to a uniform strain.", "The Debye temperature is that of a Debye spectrum with the same mean frequency, and can lie far from the usual one, which rests on the sound waves.", "The dispersion's lines are in the reciprocal axes of the conventional cell, and run from Γ up to the wave that doubles the primitive cell. A point with * is interpolated, which is least sure for the lowest branches, and can make a real mode imaginary.", "Wavevectors q are in the reciprocal axes of the conventional cell. After ≡ comes the shortest equivalent one.", "The remaining notes are on the crystal's structure and ground state.", "r²SCAN puts Cu's and Ag's filled d levels too high, so such a compound's gap is typically 0.6 to 1.1 eV too narrow, and can close."], "caution": "Some of these results are doubtful; see the notes after them.", "structure": {"cell": {"a": 7.575, "b": 7.509, "c": 6.509, "beta": 125.25}, "sites": [["Cu", "2a", 0, 0, 0], ["Cu", "4b", 0.0046, 0.2646, 0.5262], ["As", "2a", 0.4894, 0, 0.0105], ["Se", "2a", 0.8767, 0, 0.2711], ["S", "2a", 0.3696, 0, 0.26], ["S", "4b", 0.3698, 0.2468, 0.7586]], "relaxed_in": "r²SCAN", "starting_structure": "a calculated one from the Open Quantum Materials Database"}, "values": {"has_imaginary_modes": false, "highest_frequency_cm-1": 330, "optical_frequencies_at_gamma_cm-1": [69, 72, 85, 99, 106, 107, 142, 159, 169, 184, 187, 218, 253, 265, 267, 278, 284, 291, 300, 312, 315], "frequencies_at_zone_boundary_cm-1": {"q = (0, 0, 1/2)": [53, 58, 69, 70, 76, 84, 94, 96, 127, 128, 152, 161, 179, 189, 222, 254, 262, 266, 279, 291, 305, 305, 317, 327], "q = (1, 0, 1/2)": [54, 62, 65, 65, 68, 80, 81, 103, 136, 146, 148, 155, 181, 189, 226, 255, 259, 262, 277, 280, 298, 308, 314, 324], "q = (1, 0, 0) ≡ (0, 1, 0)": [54, 63, 64, 67, 67, 75, 83, 100, 132, 146, 147, 160, 182, 185, 228, 259, 266, 271, 273, 274, 302, 305, 317, 330], "q = (1/2, 1/2, 0)": [61, 66, 70, 76, 81, 93, 102, 108, 129, 131, 152, 161, 184, 192, 218, 254, 268, 272, 279, 290, 296, 298, 313, 321], "q = (1/2, 1/2, 1/2)": [62, 65, 69, 76, 82, 94, 100, 108, 130, 137, 146, 159, 181, 190, 220, 253, 269, 274, 280, 287, 288, 300, 316, 326]}, "dispersion_cm-1": {"(ζ, 0, 0)": {"ζ = 0": [0, 0, 0, 69, 72, 85, 99, 106, 107, 142, 159, 169, 184, 187, 218, 253, 265, 267, 278, 284, 291, 300, 312, 315], "ζ = 1/4*": [29, 30, 65, 72, 73, 82, 97, 102, 108, 141, 158, 166, 184, 188, 215, 253, 265, 274, 280, 288, 290, 300, 309, 313], "ζ = 1/2*": [46, 50, 70, 76, 79, 93, 94, 104, 114, 139, 154, 161, 185, 188, 218, 249, 262, 278, 287, 287, 291, 303, 308, 316], "ζ = 3/4*": [52, 60, 67, 74, 75, 81, 84, 100, 131, 142, 149, 160, 183, 186, 224, 259, 260, 273, 277, 279, 300, 304, 312, 327], "ζ = 1": [54, 63, 64, 67, 67, 75, 83, 100, 132, 146, 147, 160, 182, 185, 228, 259, 266, 271, 273, 274, 302, 305, 317, 330]}, "(0, ζ, 0)": {"ζ = 0": [0, 0, 0, 69, 72, 85, 99, 106, 107, 142, 159, 169, 184, 187, 218, 253, 265, 267, 278, 284, 291, 300, 312, 315], "ζ = 1/4*": [28, 32, 54, 69, 77, 84, 98, 102, 110, 142, 158, 167, 184, 188, 220, 253, 266, 268, 281, 285, 291, 301, 311, 317], "ζ = 1/2*": [53, 56, 68, 74, 78, 91, 94, 101, 112, 141, 154, 165, 183, 189, 224, 254, 268, 270, 280, 285, 294, 306, 310, 323], "ζ = 3/4*": [60, 63, 66, 71, 77, 80, 84, 99, 128, 140, 152, 162, 182, 187, 227, 256, 268, 271, 274, 280, 301, 304, 315, 328], "ζ = 1": [54, 63, 64, 67, 67, 75, 83, 100, 132, 146, 147, 160, 182, 185, 228, 259, 266, 271, 273, 274, 302, 305, 317, 330]}, "(0, 0, ζ)": {"ζ = 0": [0, 0, 0, 69, 72, 85, 99, 106, 107, 142, 159, 169, 184, 187, 218, 253, 265, 267, 278, 284, 291, 300, 312, 315], "ζ = 1/8*": [22, 22, 37, 69, 72, 83, 98, 104, 106, 142, 160, 167, 183, 187, 218, 255, 264, 266, 278, 286, 293, 297, 315, 316], "ζ = 1/4*": [39, 41, 66, 72, 73, 80, 94, 100, 104, 141, 160, 162, 181, 188, 219, 256, 264, 266, 278, 289, 298, 299, 316, 322], "ζ = 3/8*": [50, 54, 67, 71, 77, 87, 93, 97, 109, 139, 155, 161, 179, 189, 221, 255, 263, 266, 279, 290, 303, 303, 317, 326], "ζ = 1/2": [53, 58, 69, 70, 76, 84, 94, 96, 127, 128, 152, 161, 179, 189, 222, 254, 262, 266, 279, 291, 305, 305, 317, 327]}}, "density_of_states": {"bin_width_cm-1": 20, "percent_of_modes": [0, 1, 4, 15, 11, 5, 4, 9, 3, 8, 2, 3, 4, 12, 9, 9, 3]}, "mean_frequency_cm-1": 182, "mean_frequency_by_element_cm-1": {"Cu": 121, "As": 185, "Se": 151, "S": 252}, "debye_temperature_of_the_mean_frequency_K": 349, "widest_gap_cm-1": 21, "branch_groups": [{"branches": 12, "range_cm-1": [0, 169], "kinetic_energy_percent": {"Cu": 63, "As": 14, "S": 13, "Se": 11}}, {"branches": 2, "range_cm-1": [179, 193], "kinetic_energy_percent": {"Se": 62, "Cu": 32}}, {"branches": 1, "range_cm-1": [214, 228], "kinetic_energy_percent": {"Se": 35, "As": 35, "S": 25}}, {"branches": 9, "range_cm-1": [249, 330], "kinetic_energy_percent": {"S": 80, "As": 10}}], "zero_point_energy_meV_per_atom": 33.9, "vibrational_free_energy_meV_per_atom": {"50 K": 33, "100 K": 29, "200 K": 10, "298 K": -19, "600 K": -152, "1000 K": -386}, "vibrational_entropy_J_per_K_mol_atoms": {"50 K": 4.0, "100 K": 11.5, "200 K": 24.2, "298 K": 33.1, "600 K": 49.8, "1000 K": 62.4}, "isochoric_heat_capacity_J_per_K_mol_atoms": {"50 K": 7.4, "100 K": 14.8, "200 K": 21.2, "298 K": 23.1, "600 K": 24.5, "1000 K": 24.8}, "isochoric_specific_heat_at_298_K_J_per_g_K": 0.419, "mean_on_site_force_constant_N_per_m": {"Cu": 70, "As": 187, "Se": 125, "S": 131}, "rms_displacement_along_one_axis_at_298_K_Å": {"Cu": 0.123, "As": 0.087, "Se": 0.098, "S": 0.098}, "rms_displacement_along_one_axis_at_0_K_Å": {"Cu": 0.053, "As": 0.041, "Se": 0.043, "S": 0.051}, "rms_displacement_by_axis_at_298_K_Å": {"Cu": {"a": 0.12, "b": 0.125, "c": 0.122}, "As": {"a": 0.086, "b": 0.089, "c": 0.087}, "Se": {"a": 0.092, "b": 0.103, "c": 0.1}, "S": {"a": 0.096, "b": 0.098, "c": 0.098}}}, "ground_state": {"method": "r²SCAN", "program": "dft", "energy_above_hull_meV_per_atom": 33, "magnetic_order": "none"}, "notes_on_the_results": {"notes": ["The zone's boundary is listed only where a wave doubles the cell. The softest mode there has 62% of its kinetic energy on Cu and 29% on Se, and moves the atoms mostly along b. Cu moves furthest.", "It's calculated as a metal, without LO–TO splitting, so if the real crystal has a gap, the top of each band of modes may be too low."]}, "run_times": {"this_property": ["r²SCAN single point, 121 runs: from 19 s (8 atoms, 600 k-points) to 1.9 min (16 atoms, 300 k-points) on 16 vCPUs (AMD EPYC), summing to 1.7 h.", "phonopy, phonon spectrum and thermal properties from given force constants (8 atoms): 3 s on 4 vCPUs (AMD EPYC).", "phonopy, phonon density of states from given force constants (8 atoms): 2 s on 4 vCPUs (AMD EPYC).", "phonopy, phonon dispersion from given force constants (8 atoms): 2 s on 4 vCPUs (AMD EPYC).", "Together these used 28 vCPU-hours."]}}